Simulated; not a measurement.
{"formula": "Na2InCrF8", "space_group": "Cmmm", "property": "orbital make-up of the electronic states", "method": {"name": "r²SCAN+U (U = 1 eV on Cr), with Löwdin's projections of the states", "program": "our DFT code", "known_error": "In our tests on eleven compounds of Cr to Ni, VASP's U, which acts on other orbitals than our DFT code's, gave the d states 1 to 9 points more of the valence edge, in one made the lowest empty state another band's, and moved the d states' centre up by up to 0.4 eV and the anion's p down by up to 0.6 in the five where those were compared, while another choice of orbitals often changes a share by 10 to 60% of itself."}, "notes": ["Our DFT code projects the states on free atoms' orbitals, made orthogonal by Löwdin's method, and our own script averages over energy, so counts and shares are approximate.", "A shell's centre is the mean energy of the middle 80% of its filled states, over all its element's atoms, and its marks are the means around their 10% and 90% points. Its count includes its share of the bonds, so a formally empty shell has one too.", "What a shell has below the lowest energy that is counted, as in the 2s bands of N, O and F, is left out, so its count can be short.", "Energies are from the valence-band top, and states are counted down to −12 eV, or −17 for In 5s. A shell may have gaps between its marks, so its centre is a mean and needn't be a level. Weight in a distant band can pull a mark far out, and the centre too.", "The U lowers the filled states of the shell that it acts on and raises the empty ones, so these figures depend on its size.", "The shares of the highest filled and the lowest empty state are means over any states that are degenerate with them. Those within 0.3 eV can differ, since a flatter band nearby can outweigh that state.", "The rest of the states lies in shells that aren't named, such as most elements' outer s, or in no orbital, as between the atoms. Most metals' empty p shells aren't projected on, so their neighbours' counts and shares take in part of that weight.", "These states are calculated without spin–orbit coupling, which would split In 5p.", "The remaining notes are on the crystal's structure and ground state.", "In our tests on five chlorides and bromides, the gap in r²SCAN with a U was up to 1.5 eV too narrow. We have tested no fluoride, whose gap may be several eV too narrow.", "r²SCAN+U can choose the wrong magnetic order, or give one to a crystal that really has none."], "caution": "The crystal's structure or ground state is in some doubt; see the notes after the results.", "values": {"filled_shells": {"In 5s": {"electrons_per_atom": 0.4, "centre_eV": -6.16, "lower_mark_eV": -6.4, "upper_mark_eV": -4.4}, "In 5p": {"electrons_per_atom": 0.5, "centre_eV": -4.59, "lower_mark_eV": -5.3, "upper_mark_eV": -2.9}, "Cr 3d": {"electrons_per_atom": 3.8, "centre_eV": -2.11, "lower_mark_eV": -5.1, "upper_mark_eV": 0.0}, "F 2p": {"electrons_per_atom": 5.6, "centre_eV": -3.46, "lower_mark_eV": -5.2, "upper_mark_eV": -2.3}}, "shares_within_0.3_eV_of_the_valence_band_top_percent": {"Cr 3d": 64, "F 2p": 33, "the rest": 4}, "shares_within_0.3_eV_of_the_conduction_band_bottom_percent": {"Cr 3d": 74, "F 2p": 17, "In 5p": 1, "In 5s": 1, "the rest": 7}, "shares_of_the_highest_filled_state_percent": {"Cr 3d": 63, "F 2p": 35, "the rest": 2}, "shares_of_the_lowest_empty_state_percent": {"Cr 3d": 74, "F 2p": 14, "In 5p": 3, "In 5s": 1, "the rest": 8}, "other_spins_edge_below_the_valence_band_top_eV": 2.05, "other_spins_edge_above_the_conduction_band_bottom_eV": 0.18, "top_and_bottom_have_opposite_spins": false}, "structure": {"cell": {"a": 6.939, "b": 7.164, "c": 6.45}, "sites": [["Na", "4k", 0, 0, 0.2608], ["In", "2b", 0.5, 0, 0], ["Cr", "2c", 0.5, 0, 0.5], ["F", "4g", 0.2107, 0, 0], ["F", "4h", 0.2301, 0, 0.5], ["F", "8n", 0, 0.3228, 0.2691]], "relaxed_in": "r²SCAN+U (U = 1 eV on Cr)", "starting_structure": "a calculated one from the Alexandria database"}, "ground_state": {"method": "r²SCAN+U", "program": "our DFT code", "energy_above_hull_meV_per_atom": 27, "magnetic_order": "ferromagnetic", "kind_of_order_is_decided_in_this_method": false}, "notes_on_the_results": {"notes": ["The remaining notes are on the crystal's structure and ground state.", "The magnetic order is undecided, since the lowest states are too close to rank with confidence.", "The gap depends on the order: in r²SCAN+U and on the same k-points, another state, with opposed spins and no net moment, has a gap that is 0.10 eV wider."]}, "run_times": {"this_property": ["Our DFT code, r²SCAN+U single point with density of states (12 atoms, 100 k-points, 1,089-point k-mesh for the density of states, spin-polarised): 24 s on 16 vCPUs (Intel Xeon)."]}}